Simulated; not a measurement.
{"formula": "Ca2Ag4Zn3Al", "space_group": "P-4m2", "property": "relaxed structure and formation energy", "method": {"name": "r²SCAN", "program": "dft", "known_error": "On alloys and other crystals with few anions or none in our tests, it missed measured formation enthalpies by 0.05 eV per atom and volumes by 1.5% on average. Its competing phases and elements may have used any of our builds. Put on one zero, their energies agreed within 0.13 meV per atom in nine of ten, but about one magnetic run in fifty ended in another state."}, "notes": ["A learned potential took the relaxation's first steps, and DFT finished it. No distortion of lower symmetry was looked for, except any that an order of spins or orbitals brings, so the crystal may be unstable against one.", "The hull is built from a list of measured and predicted phases of these elements, in the same method. Most of those were relaxed by a learned potential and then loosely by DFT, which in a few left the potential's cell as it was.", "In our tests the cohesive energies of 22 transition metals missed by 0.4 eV per atom on average, and a compound carries its elements' errors in proportion.", "The states at the Fermi level are averaged over about 0.1 eV.", "A label such as Ag1 counts that element's sites, in the structure's order.", "The formation energy is relative to fcc Ca, fcc Ag, hcp Zn and fcc Al.", "Our list of phases has no other structure of this formula, so none was compared."], "structure": {"cell": {"a": 4.219, "c": 11.376}, "sites": [["Ca", "2g", 0, 0.5, 0.2514], ["Ag", "1a", 0, 0, 0], ["Ag", "1b", 0.5, 0.5, 0], ["Ag", "2g", 0, 0.5, 0.639], ["Zn", "1c", 0.5, 0.5, 0.5], ["Zn", "2g", 0, 0.5, 0.8632], ["Al", "1d", 0, 0, 0.5]], "relaxed_in": "r²SCAN", "before_relaxation": {"source": "a calculated one from the Alexandria database", "space_group": "P-4m2", "cell": {"a": 4.282, "c": 11.437}, "sites": [["Ca", "2g", 0, 0.5, 0.2513], ["Ag", "1a", 0, 0, 0], ["Ag", "1b", 0.5, 0.5, 0], ["Ag", "2g", 0, 0.5, 0.6384], ["Zn", "1c", 0.5, 0.5, 0.5], ["Zn", "2g", 0, 0.5, 0.8628], ["Al", "1d", 0, 0, 0.5]]}}, "values": {"formation_energy_eV_per_atom": -0.206, "energy_above_hull_meV_per_atom": 55, "cohesive_energy_eV_per_atom": 2.57, "band_gap_eV": 0.0, "states_at_fermi_level_per_eV_per_atom": 0.46, "unenhanced_sommerfeld_coefficient_mJ_per_K2_per_mol_of_atoms": 1.09, "density_g_per_cm3": 6.02, "volume_Å3_per_atom": 20.25, "magnetic_order": "none", "dimensions_of_bonding": 3, "is_polar": false, "nearest_neighbours_Å": {"Ag–Zn": 2.55, "Ag–Al": 2.64, "Ca–Ag": 3.23}, "neighbours": {"Ca": "8 Ag (4 at 3.23 and 4 at 3.55 Å), 6 Zn (4 at 3.26 and 2 at 3.53 Å) and 2 Al at 3.53 Å", "Ag1 and Ag2": "4 Zn at 2.62 Å, 4 Ag at 2.98 Å and 4 Ca at 3.55 Å [distorted cuboctahedron]", "Ag3": "3 Zn (1 at 2.55 and 2 at 2.64 Å), 2 Al at 2.64 Å and 4 Ca at 3.23 Å", "Zn1": "4 Ag at 2.64 Å, 4 Al at 2.98 Å and 4 Ca at 3.53 Å [distorted cuboctahedron]", "Zn2": "5 Ag (1 at 2.55 and 4 at 2.62 Å) and 4 Ca at 3.26 Å", "Al": "4 Ag at 2.64 Å, 4 Zn at 2.98 Å and 4 Ca at 3.53 Å [distorted cuboctahedron]"}, "lowest_mixture_of_other_formulas": [{"formula": "CaAg2Zn3", "space_group": "P6/mmm", "share_of_atoms": 0.464, "formation_energy_eV_per_atom": -0.238, "structure_is_from": "Alexandria"}, {"formula": "Ca2Ag6Al3", "space_group": "R-3c", "share_of_atoms": 0.25, "formation_energy_eV_per_atom": -0.268, "structure_is_by_analogy": true}, {"formula": "Ca2Ag3Al", "space_group": "P6_3/mmc", "share_of_atoms": 0.191, "formation_energy_eV_per_atom": -0.317, "structure_is_from": "Alexandria"}, {"formula": "CaAgZn5", "space_group": "Pnma", "share_of_atoms": 0.096, "formation_energy_eV_per_atom": -0.245, "structure_is_by_analogy": true}], "energy_above_that_mixture_meV_per_atom": 55}, "notes_on_the_results": {"notes": ["No lower state came from starting with parallel spins."]}, "run_times": {"relaxation_and_ground_state": ["The learned potential PET-MAD, first guess at the structure, which DFT may not use (10 atoms): 16 s on 4 vCPUs (AMD EPYC).", "r²SCAN single point, 5 runs (10 atoms): from 9 s (144 k-points, light settings) to 20 s (432 k-points) on 4 vCPUs (AMD EPYC), summing to 75 s.", "r²SCAN relaxation (10 atoms, 196 k-points, 7 steps): 18 s on 16 vCPUs (AMD EPYC).", "r²SCAN single point with band energies (10 atoms, 256 k-points, bands at 121 k-points): 20 s on 16 vCPUs (AMD EPYC).", "Together these used 16 vCPU-minutes."]}}